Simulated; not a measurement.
{"formula": "K3O(NO2)", "space_group": "I4cm", "property": "spin–orbit splittings at the band edges", "method": {"name": "r²SCAN with spin–orbit coupling", "program": "dft", "known_error": "In our tests on 11 semiconductors with no atom heavier than tellurium, r²SCAN's split-off energies were typically 5% under the measured ones (in Carrier and Wei, arXiv:cond-mat/0403409), while its gaps are usually too narrow, and its spin splittings have had only one test against measurement (Sakano et al., arXiv:1205.3005)."}, "notes": ["The bands, and so the gap, were made self-consistent with spin–orbit coupling, with no atom moved.", "Coordinates of k are in the reciprocal axes of the conventional cell."], "caution": "The crystal's structure or ground state is in some doubt; see the notes after the results.", "values": {"r²SCAN_gap_without_the_coupling_eV": 0.32, "r²SCAN_gap_with_the_coupling_eV": 0.32, "valence_top_at": "Γ", "conduction_bottom_at": "zone-boundary point k = (0.5, 0.5, 0)", "valence_spin_splitting_meV": 0, "valence_spin_splitting_coefficient_α_eV_Å": "under 0.05", "conduction_spin_splitting_meV": 0, "conduction_spin_splitting_coefficient_α_eV_Å": "under 0.05"}, "structure": {"cell": {"a": 7.157, "c": 10.37}, "sites": [["K", "4a", 0, 0, 0], ["K", "8c", 0.1868, 0.6868, 0.2603], ["N", "4b", 0.5, 0, 0.0314], ["O", "4a", 0, 0, 0.2462], ["O", "8c", 0.1054, 0.6054, 0.9657]], "relaxed_in": "r²SCAN", "starting_structure": "a measured one from the Crystallography Open Database"}, "ground_state": {"method": "r²SCAN", "program": "dft", "energy_above_hull_meV_per_atom": 22, "magnetic_order": "none"}, "notes_on_the_results": {"notes": ["Without the coupling, the valence edge at Γ has three levels within 114 meV. With it, the second pair of levels there lies 108 meV lower than the first, and the third 122 meV lower. The closest fit to one threefold level has a split-off energy of 20 meV. That doesn't count as a value, since unrelated levels can fit so small an energy by chance.", "Without the coupling, the conduction edge isn't a threefold level that lies clear of the other bands, so it gets no split-off energy.", "Spins at the valence edge: the band's two branches lie within 1 meV of each other. Near Γ they have no splitting that is linear in k, or one with a coefficient under 0.05 eV Å. The fit gives about 0.007, which is too small to be resolved here.", "Spins at the conduction edge: the band's two branches lie within 1 meV of each other. Near the zone-boundary point k = (0.5, 0.5, 0) they have no splitting that is linear in k, or one with a coefficient under 0.05 eV Å.", "The remaining notes are on the crystal's structure and ground state.", "In r²SCAN, a gap as narrow as this crystal's is often half the real one, or less."]}, "run_times": {"this_property": ["r²SCAN+SOC single point with band energies (14 atoms, 75 k-points, with a search for the band edges over many further k-points): 32 s on 16 vCPUs (AMD EPYC)."]}}